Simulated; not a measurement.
{"series": "Oxygen vacancies in amorphous In–Ga oxide (In:Ga = 1:1)", "what_changes": "the site, named by the metals about the O that was taken out", "about": "These values are gathered from the members' own records, and the series may have further members that aren't given here. A pair of members is compared in the methods that have both. The methods disagree on it if two put it in opposite orders, each by more than any stated margin, and it's otherwise too close to tell if one is within that margin. Signs are counted likewise. A percentage is null where the mean size is within the margin. Agreement between methods doesn't show that they're right.", "quantities": [{"quantity": "the level (+2/0) from the conduction edge, in eV", "methods_and_checks": ["Plane-wave PAW DFT, in periodic amorphous cells of about 72 metal atoms that a learned potential quenched and r²SCAN relaxed. r²SCAN found the structures, and the hybrids are single points there. DD-PBE0 has 1/ε∞ of exact exchange, and HISS is a double range-separated hybrid. \"HSE06, relaxed\" is no single point, but has each structure converged again in HSE06. At each charge DFT relaxed starting structures about the site, and for a full shell that stayed there a learned potential proposed more. The lowest form at the site was taken, which needn't be the lowest in the cell. Where hops were searched, it then settled, step by step, into any lower minimum that it reaches with its electrons kept, either over less than 0.2 eV or, if that minimum is no hop away, by a way no higher than its lowest hop. Values are for the settled form unless they say otherwise. A vacancy lies at that O site of the perfect film which is left over when all O are matched to those by the least movement, so it can move while trapped electrons stay on some of the same metals. An ionised one often settles at another site, and its main level then includes that move. Annealing, which wasn't done, would let an ionised one find lower sites and the glass close up further about it, and so raise its levels. A formation energy has the Fermi level at the conduction edge, counts O from ½O₂ and H from ½H₂ at rest, and has Kumagai and Oba's correction for a charge's images. A level (q/q′) is the Fermi level at which those charges tie. Levels are counted from the same method's conduction edge in the perfect cell, with its atoms at rest, so a negative one is in the gap and a positive one in the band. A site that has no such form, as one that traps nothing, has no value. From each method's conduction edge, 29 levels lay on average 0.57 eV higher in r²SCAN than in the RPA with G₀W₀'s edge, and 0.40 higher in HSE06 (19 and 14% of G₀W₀'s gap). DD-PBE0's and HISS's differed from the RPA's by 2 and 5% of it (root mean squares), though their gaps are 17% wider. In a larger sample r²SCAN's offset from the RPA was about 60% greater in Ga₂O₃ than in In-rich films, and HSE06's 35% (from seven and eight levels), so both probably understate a fall in levels with Ga. Shallow forms may ionise in a larger cell, and are commonest in films with little Ga. We found no measured thermodynamic level or formation energy of this defect in an amorphous film, so those and their trends with composition are unchecked. In crystalline ZnO, each method makes the vacancy deep, with no stable +1 charge, as is observed. Its filled level's depth there was 32% (1.0 eV) less than its absorption peak's energy in HSE06, which misses our bar of 0.8 eV, and 9 to 11% less in DD-PBE0 and HISS. With no bar set, 53 neutral vacancies' filled levels in amorphous InGaZnO₄ were compared with the mean optical depths of states in two sorts of transistor, which were put down to vacancies only by comparison with DFT. On average HSE06's were 17 and 31% too shallow, DD-PBE0's 36 and 13% too deep, and HISS's within 15%. HSE06's gap of amorphous InGaZnO₄ is 21% under measured ones, and DD-PBE0's and HISS's are 8 to 9% over."], "members": [{"member": "cell 1, site 124 (In2Ga)", "note": "Its defect led to a lower form of the cell.", "r²SCAN": 0.22, "HSE06": 0.0, "DD-PBE0": -0.4, "HISS": -0.36, "HSE06, relaxed": -0.04}, {"member": "cell 1, site 140 (InGa2)", "r²SCAN": 0.54, "HSE06": 0.39, "DD-PBE0": 0.02, "HISS": 0.16, "HSE06, relaxed": 0.35}, {"member": "cell 1, site 163 (Ga3)", "r²SCAN": 1.07, "HSE06": 0.92, "DD-PBE0": 0.54, "HSE06, relaxed": 0.94}, {"member": "cell 1, site 78 (In3)", "r²SCAN": 0.32, "HSE06": 0.22, "DD-PBE0": -0.16, "HISS": 0.01, "HSE06, relaxed": 0.17}, {"member": "cell 2, site 102 (In3Ga)", "note": "Its defect led to a lower form of the cell. Its trapped form is shallow in r²SCAN.", "r²SCAN": 0.26, "HSE06": 0.13, "DD-PBE0": -0.23, "HISS": -0.09, "HSE06, relaxed": 0.09}, {"member": "cell 2, site 105 (InGa2)", "note": "Its defect led to a lower form of the cell.", "r²SCAN": 1.06, "HSE06": 0.9, "DD-PBE0": 0.5, "HISS": 0.55, "HSE06, relaxed": 0.87}, {"member": "cell 2, site 133 (InGa2)", "note": "Its defect led to a lower form of the cell.", "r²SCAN": 0.79, "HSE06": 0.63, "DD-PBE0": 0.25, "HISS": 0.36, "HSE06, relaxed": 0.59}, {"member": "cell 2, site 170 (In2Ga)", "r²SCAN": 0.13, "HSE06": -0.03, "DD-PBE0": -0.42, "HISS": -0.34, "HSE06, relaxed": -0.1}, {"member": "cell 3, site 111 (InGa2)", "r²SCAN": 0.25, "HSE06": 0.14, "DD-PBE0": -0.22, "HISS": -0.04, "HSE06, relaxed": 0.11}, {"member": "cell 3, site 133 (In2Ga)", "r²SCAN": -0.26, "HSE06": -0.52, "DD-PBE0": -0.92, "HISS": -0.92}, {"member": "cell 3, site 149 (InGa3)", "r²SCAN": 0.47, "HSE06": 0.37, "DD-PBE0": -0.01, "HISS": 0.13, "HSE06, relaxed": 0.33}, {"member": "cell 3, site 88 (In4)", "r²SCAN": 1.06, "HSE06": 0.88, "DD-PBE0": 0.5, "HISS": 0.65, "HSE06, relaxed": 0.84}, {"member": "cell 4, site 108 (InGa2)", "r²SCAN": 0.59, "HSE06": 0.39, "DD-PBE0": -0.01, "HISS": 0.03, "HSE06, relaxed": 0.35}, {"member": "cell 4, site 131 (In2Ga)", "r²SCAN": 0.51, "HSE06": 0.31, "DD-PBE0": -0.08, "HISS": -0.03}, {"member": "cell 4, site 163 (In3)", "r²SCAN": 0.08, "HSE06": -0.08, "DD-PBE0": -0.46, "HISS": -0.39, "HSE06, relaxed": -0.11}, {"member": "cell 4, site 91 (In3Ga)", "r²SCAN": 0.39, "HSE06": 0.26, "DD-PBE0": -0.11, "HISS": 0.03, "HSE06, relaxed": 0.24}, {"member": "cell 5, site 122 (In2Ga2)", "r²SCAN": 0.92, "HSE06": 0.8, "DD-PBE0": 0.43, "HISS": 0.65, "HSE06, relaxed": 0.76}, {"member": "cell 5, site 125 (InGa2)", "r²SCAN": -0.15, "HSE06": -0.36, "DD-PBE0": -0.76, "HISS": -0.74, "HSE06, relaxed": -0.4}, {"member": "cell 5, site 135 (In3Ga)", "r²SCAN": 1.09, "HSE06": 0.88, "DD-PBE0": 0.49, "HISS": 0.55, "HSE06, relaxed": 0.83}, {"member": "cell 5, site 99 (Ga3)", "r²SCAN": 0.8, "DD-PBE0": 0.14, "HISS": 0.14, "HSE06, relaxed": 0.54}, {"member": "cell 6, site 109 (InGa2)", "r²SCAN": 0.4, "HSE06": 0.2, "DD-PBE0": -0.2, "HISS": -0.14, "HSE06, relaxed": 0.14}, {"member": "cell 6, site 122 (In3Ga)", "HSE06": 0.54, "DD-PBE0": 0.18, "HISS": 0.42, "HSE06, relaxed": 0.5}, {"member": "cell 6, site 76 (InGa2)", "r²SCAN": 0.57, "HSE06": 0.36, "DD-PBE0": -0.03, "HISS": 0.05, "HSE06, relaxed": 0.32}, {"member": "cell 6, site 79 (In3Ga)", "r²SCAN": -0.54, "HSE06": -0.73, "DD-PBE0": -1.13, "HISS": -1.08, "HSE06, relaxed": -0.78}, {"member": "cell 7, site 116 (Ga3)", "r²SCAN": 0.34, "HSE06": 0.12, "DD-PBE0": -0.28, "HISS": -0.24, "HSE06, relaxed": 0.08}, {"member": "cell 7, site 133 (In3Ga)", "r²SCAN": 0.32, "HSE06": 0.11, "DD-PBE0": -0.27, "HISS": -0.18, "HSE06, relaxed": 0.1}, {"member": "cell 7, site 74 (In3Ga)", "r²SCAN": 0.48, "HSE06": 0.3, "DD-PBE0": -0.09, "HISS": -0.01}, {"member": "cell 7, site 87 (InGa2)", "r²SCAN": 0.54, "HSE06": 0.34, "DD-PBE0": -0.04, "HISS": 0.06, "HSE06, relaxed": 0.32}, {"member": "cell 8, site 135 (InGa2)", "r²SCAN": 0.43, "HSE06": 0.29, "DD-PBE0": -0.09, "HISS": 0.08, "HSE06, relaxed": 0.24}, {"member": "cell 8, site 169 (In2Ga2)", "r²SCAN": 0.74, "HSE06": 0.55, "DD-PBE0": 0.18, "HISS": 0.33, "HSE06, relaxed": 0.5}, {"member": "cell 8, site 73 (In2Ga)", "r²SCAN": 0.84, "HSE06": 0.68, "DD-PBE0": 0.3, "HISS": 0.49, "HSE06, relaxed": 0.65}, {"member": "cell 8, site 88 (In3Ga)", "r²SCAN": 1.24, "HSE06": 1.09, "DD-PBE0": 0.71, "HISS": 0.83, "HSE06, relaxed": 1.05}]}, {"quantity": "the level (+2/0) from the conduction edge once each charge has made the most downhill of its lowest few hops, if any, in eV", "methods_and_checks": ["Plane-wave PAW DFT, in periodic amorphous cells of about 72 metal atoms that a learned potential quenched and r²SCAN relaxed. r²SCAN found the structures, and the hybrids are single points there. DD-PBE0 has 1/ε∞ of exact exchange, and HISS is a double range-separated hybrid. \"HSE06, relaxed\" is no single point, but has each structure converged again in HSE06. At each charge DFT relaxed starting structures about the site, and for a full shell that stayed there a learned potential proposed more. The lowest form at the site was taken, which needn't be the lowest in the cell. Where hops were searched, it then settled, step by step, into any lower minimum that it reaches with its electrons kept, either over less than 0.2 eV or, if that minimum is no hop away, by a way no higher than its lowest hop. Values are for the settled form unless they say otherwise. A vacancy lies at that O site of the perfect film which is left over when all O are matched to those by the least movement, so it can move while trapped electrons stay on some of the same metals. An ionised one often settles at another site, and its main level then includes that move. Annealing, which wasn't done, would let an ionised one find lower sites and the glass close up further about it, and so raise its levels. A formation energy has the Fermi level at the conduction edge, counts O from ½O₂ and H from ½H₂ at rest, and has Kumagai and Oba's correction for a charge's images. A level (q/q′) is the Fermi level at which those charges tie. Levels are counted from the same method's conduction edge in the perfect cell, with its atoms at rest, so a negative one is in the gap and a positive one in the band. A site that has no such form, as one that traps nothing, has no value. From each method's conduction edge, 29 levels lay on average 0.57 eV higher in r²SCAN than in the RPA with G₀W₀'s edge, and 0.40 higher in HSE06 (19 and 14% of G₀W₀'s gap). DD-PBE0's and HISS's differed from the RPA's by 2 and 5% of it (root mean squares), though their gaps are 17% wider. In a larger sample r²SCAN's offset from the RPA was about 60% greater in Ga₂O₃ than in In-rich films, and HSE06's 35% (from seven and eight levels), so both probably understate a fall in levels with Ga. Shallow forms may ionise in a larger cell, and are commonest in films with little Ga. We found no measured thermodynamic level or formation energy of this defect in an amorphous film, so those and their trends with composition are unchecked. In crystalline ZnO, each method makes the vacancy deep, with no stable +1 charge, as is observed. Its filled level's depth there was 32% (1.0 eV) less than its absorption peak's energy in HSE06, which misses our bar of 0.8 eV, and 9 to 11% less in DD-PBE0 and HISS. With no bar set, 53 neutral vacancies' filled levels in amorphous InGaZnO₄ were compared with the mean optical depths of states in two sorts of transistor, which were put down to vacancies only by comparison with DFT. On average HSE06's were 17 and 31% too shallow, DD-PBE0's 36 and 13% too deep, and HISS's within 15%. HSE06's gap of amorphous InGaZnO₄ is 21% under measured ones, and DD-PBE0's and HISS's are 8 to 9% over."], "members": [{"member": "cell 1, site 124 (In2Ga)", "note": "Its defect led to a lower form of the cell.", "r²SCAN": 0.53, "HSE06": 0.28, "DD-PBE0": -0.13, "HISS": -0.13, "HSE06, relaxed": 0.25}, {"member": "cell 1, site 140 (InGa2)", "r²SCAN": 0.76, "HSE06": 0.71, "DD-PBE0": 0.35, "HSE06, relaxed": 0.66}, {"member": "cell 1, site 163 (Ga3)", "r²SCAN": 1.07, "HSE06": 0.92, "DD-PBE0": 0.54, "HSE06, relaxed": 0.94}, {"member": "cell 1, site 78 (In3)", "r²SCAN": 0.17, "HSE06": 0.04, "DD-PBE0": -0.35, "HISS": -0.22, "HSE06, relaxed": 0.0}, {"member": "cell 2, site 102 (In3Ga)", "note": "Its defect led to a lower form of the cell. Its trapped form is shallow in r²SCAN.", "r²SCAN": 0.76, "HSE06": 0.72, "DD-PBE0": 0.38, "HISS": 0.67, "HSE06, relaxed": 0.69}, {"member": "cell 2, site 105 (InGa2)", "note": "Its defect led to a lower form of the cell.", "r²SCAN": 0.51, "HSE06": 0.33, "DD-PBE0": -0.06, "HISS": 0.01, "HSE06, relaxed": 0.31}, {"member": "cell 2, site 133 (InGa2)", "note": "Its defect led to a lower form of the cell.", "r²SCAN": 0.39, "HSE06": 0.18, "DD-PBE0": -0.2, "HISS": -0.13, "HSE06, relaxed": 0.13}, {"member": "cell 2, site 170 (In2Ga)", "r²SCAN": 0.09, "HSE06": -0.14, "DD-PBE0": -0.54, "HISS": -0.54}, {"member": "cell 3, site 111 (InGa2)", "r²SCAN": 0.17, "HSE06": -0.07, "DD-PBE0": -0.48, "HISS": -0.47, "HSE06, relaxed": -0.13}, {"member": "cell 3, site 133 (In2Ga)", "r²SCAN": -0.26, "HSE06": -0.52, "DD-PBE0": -0.92, "HISS": -0.92}, {"member": "cell 3, site 149 (InGa3)", "r²SCAN": 0.69, "DD-PBE0": 0.18, "HISS": 0.27, "HSE06, relaxed": 0.52}, {"member": "cell 3, site 88 (In4)", "r²SCAN": 0.83, "HSE06": 0.7, "DD-PBE0": 0.32, "HISS": 0.46, "HSE06, relaxed": 0.65}, {"member": "cell 4, site 108 (InGa2)", "r²SCAN": 0.59, "HSE06": 0.39, "DD-PBE0": -0.01, "HISS": 0.03, "HSE06, relaxed": 0.35}, {"member": "cell 4, site 131 (In2Ga)", "r²SCAN": -0.39, "HSE06": -0.63, "DD-PBE0": -1.04, "HISS": -1.06, "HSE06, relaxed": -0.66}, {"member": "cell 4, site 163 (In3)", "r²SCAN": 0.19, "HSE06": -0.08, "DD-PBE0": -0.49, "HISS": -0.48, "HSE06, relaxed": -0.12}, {"member": "cell 4, site 91 (In3Ga)", "r²SCAN": 0.89, "HSE06": 0.69, "DD-PBE0": 0.31, "HISS": 0.42, "HSE06, relaxed": 0.65}, {"member": "cell 5, site 122 (In2Ga2)", "r²SCAN": 0.57, "HSE06": 0.4, "DD-PBE0": 0.0, "HISS": 0.09, "HSE06, relaxed": 0.37}, {"member": "cell 5, site 125 (InGa2)", "r²SCAN": -0.27, "HSE06": -0.28, "HISS": -0.29, "HSE06, relaxed": -0.32}, {"member": "cell 5, site 135 (In3Ga)", "r²SCAN": 1.09, "HSE06": 0.88, "DD-PBE0": 0.49, "HISS": 0.55, "HSE06, relaxed": 0.83}, {"member": "cell 5, site 99 (Ga3)", "r²SCAN": 0.8, "DD-PBE0": 0.14, "HISS": 0.14, "HSE06, relaxed": 0.54}, {"member": "cell 6, site 109 (InGa2)", "r²SCAN": 0.23, "HSE06": -0.04, "DD-PBE0": -0.45, "HISS": -0.45, "HSE06, relaxed": -0.1}, {"member": "cell 6, site 122 (In3Ga)", "HSE06": 0.54, "DD-PBE0": 0.18, "HISS": 0.42, "HSE06, relaxed": 0.5}, {"member": "cell 6, site 76 (InGa2)", "r²SCAN": 0.63, "HSE06": 0.45, "DD-PBE0": 0.06, "HISS": 0.16, "HSE06, relaxed": 0.4}, {"member": "cell 6, site 79 (In3Ga)", "r²SCAN": 0.32, "HSE06": 0.17, "DD-PBE0": -0.21, "HISS": -0.06, "HSE06, relaxed": 0.12}, {"member": "cell 7, site 116 (Ga3)", "r²SCAN": 1.05, "HSE06": 0.86, "DD-PBE0": 0.48, "HISS": 0.63, "HSE06, relaxed": 0.83}, {"member": "cell 7, site 133 (In3Ga)", "r²SCAN": 0.5, "HSE06": 0.29, "DD-PBE0": -0.09, "HISS": 0.02, "HSE06, relaxed": 0.27}, {"member": "cell 7, site 74 (In3Ga)", "r²SCAN": 0.39, "HSE06": 0.2, "DD-PBE0": -0.19, "HISS": -0.1, "HSE06, relaxed": 0.18}, {"member": "cell 7, site 87 (InGa2)", "r²SCAN": 0.54, "HSE06": 0.34, "DD-PBE0": -0.04, "HISS": 0.06, "HSE06, relaxed": 0.32}, {"member": "cell 8, site 135 (InGa2)", "r²SCAN": 0.43, "HSE06": 0.29, "DD-PBE0": -0.09, "HISS": 0.08, "HSE06, relaxed": 0.24}, {"member": "cell 8, site 169 (In2Ga2)", "r²SCAN": 0.77, "HSE06": 0.65, "DD-PBE0": 0.29, "HISS": 0.51}, {"member": "cell 8, site 73 (In2Ga)", "r²SCAN": 0.43, "HSE06": 0.26, "DD-PBE0": -0.12, "HISS": 0.02, "HSE06, relaxed": 0.23}, {"member": "cell 8, site 88 (In3Ga)", "r²SCAN": 1.24, "HSE06": 1.09, "DD-PBE0": 0.71, "HISS": 0.83, "HSE06, relaxed": 1.05}]}, {"quantity": "the level (+2/0) from the conduction edge with both charges at the chosen site, before any settling elsewhere, in eV", "methods_and_checks": ["Plane-wave PAW DFT, in periodic amorphous cells of about 72 metal atoms that a learned potential quenched and r²SCAN relaxed. r²SCAN found the structures, and the hybrids are single points there. DD-PBE0 has 1/ε∞ of exact exchange, and HISS is a double range-separated hybrid. \"HSE06, relaxed\" is no single point, but has each structure converged again in HSE06. At each charge DFT relaxed starting structures about the site, and for a full shell that stayed there a learned potential proposed more. The lowest form at the site was taken, which needn't be the lowest in the cell. Where hops were searched, it then settled, step by step, into any lower minimum that it reaches with its electrons kept, either over less than 0.2 eV or, if that minimum is no hop away, by a way no higher than its lowest hop. Values are for the settled form unless they say otherwise. A vacancy lies at that O site of the perfect film which is left over when all O are matched to those by the least movement, so it can move while trapped electrons stay on some of the same metals. An ionised one often settles at another site, and its main level then includes that move. Annealing, which wasn't done, would let an ionised one find lower sites and the glass close up further about it, and so raise its levels. A formation energy has the Fermi level at the conduction edge, counts O from ½O₂ and H from ½H₂ at rest, and has Kumagai and Oba's correction for a charge's images. A level (q/q′) is the Fermi level at which those charges tie. Levels are counted from the same method's conduction edge in the perfect cell, with its atoms at rest, so a negative one is in the gap and a positive one in the band. A site that has no such form, as one that traps nothing, has no value. From each method's conduction edge, 29 levels lay on average 0.57 eV higher in r²SCAN than in the RPA with G₀W₀'s edge, and 0.40 higher in HSE06 (19 and 14% of G₀W₀'s gap). DD-PBE0's and HISS's differed from the RPA's by 2 and 5% of it (root mean squares), though their gaps are 17% wider. In a larger sample r²SCAN's offset from the RPA was about 60% greater in Ga₂O₃ than in In-rich films, and HSE06's 35% (from seven and eight levels), so both probably understate a fall in levels with Ga. Shallow forms may ionise in a larger cell, and are commonest in films with little Ga. We found no measured thermodynamic level or formation energy of this defect in an amorphous film, so those and their trends with composition are unchecked. In crystalline ZnO, each method makes the vacancy deep, with no stable +1 charge, as is observed. Its filled level's depth there was 32% (1.0 eV) less than its absorption peak's energy in HSE06, which misses our bar of 0.8 eV, and 9 to 11% less in DD-PBE0 and HISS. With no bar set, 53 neutral vacancies' filled levels in amorphous InGaZnO₄ were compared with the mean optical depths of states in two sorts of transistor, which were put down to vacancies only by comparison with DFT. On average HSE06's were 17 and 31% too shallow, DD-PBE0's 36 and 13% too deep, and HISS's within 15%. HSE06's gap of amorphous InGaZnO₄ is 21% under measured ones, and DD-PBE0's and HISS's are 8 to 9% over."], "members": [{"member": "cell 1, site 124 (In2Ga)", "note": "Its defect led to a lower form of the cell.", "r²SCAN": 0.22, "HSE06": 0.0, "DD-PBE0": -0.4, "HISS": -0.36, "HSE06, relaxed": -0.04}, {"member": "cell 1, site 140 (InGa2)", "r²SCAN": 0.54, "HSE06": 0.39, "DD-PBE0": 0.02, "HISS": 0.16, "HSE06, relaxed": 0.35}, {"member": "cell 1, site 163 (Ga3)", "r²SCAN": 0.67, "HSE06": 0.52, "DD-PBE0": 0.13, "HISS": 0.16, "HSE06, relaxed": 0.5}, {"member": "cell 1, site 78 (In3)", "r²SCAN": -0.38, "HSE06": -0.59, "DD-PBE0": -0.99, "HISS": -0.99}, {"member": "cell 2, site 102 (In3Ga)", "note": "Its defect led to a lower form of the cell. Its trapped form is shallow in r²SCAN.", "r²SCAN": 0.26, "HSE06": 0.13, "DD-PBE0": -0.23, "HISS": -0.09, "HSE06, relaxed": 0.09}, {"member": "cell 2, site 105 (InGa2)", "note": "Its defect led to a lower form of the cell.", "r²SCAN": 0.17, "HSE06": -0.04, "DD-PBE0": -0.43, "HISS": -0.41, "HSE06, relaxed": -0.07}, {"member": "cell 2, site 133 (InGa2)", "note": "Its defect led to a lower form of the cell.", "r²SCAN": 0.06, "HSE06": -0.07, "DD-PBE0": -0.46, "HISS": -0.38, "HSE06, relaxed": -0.11}, {"member": "cell 2, site 170 (In2Ga)", "r²SCAN": 0.13, "HSE06": -0.03, "DD-PBE0": -0.42, "HISS": -0.34, "HSE06, relaxed": -0.1}, {"member": "cell 3, site 111 (InGa2)", "r²SCAN": 0.25, "HSE06": 0.14, "DD-PBE0": -0.22, "HISS": -0.04, "HSE06, relaxed": 0.11}, {"member": "cell 3, site 133 (In2Ga)", "r²SCAN": -0.26, "HSE06": -0.52, "DD-PBE0": -0.92, "HISS": -0.92}, {"member": "cell 3, site 149 (InGa3)", "r²SCAN": 0.28, "HSE06": 0.11, "DD-PBE0": -0.28, "HISS": -0.2, "HSE06, relaxed": 0.08}, {"member": "cell 3, site 88 (In4)", "r²SCAN": 0.08, "HSE06": -0.1, "DD-PBE0": -0.47, "HISS": -0.32, "HSE06, relaxed": -0.14}, {"member": "cell 4, site 131 (In2Ga)", "r²SCAN": 0.51, "HSE06": 0.31, "DD-PBE0": -0.08, "HISS": -0.03}, {"member": "cell 4, site 163 (In3)", "r²SCAN": -0.32, "DD-PBE0": -1.03, "HISS": -1.06}, {"member": "cell 4, site 91 (In3Ga)", "r²SCAN": -0.02, "HSE06": -0.27, "DD-PBE0": -0.67, "HISS": -0.66, "HSE06, relaxed": -0.31}, {"member": "cell 5, site 122 (In2Ga2)", "r²SCAN": 0.05, "HSE06": -0.09, "DD-PBE0": -0.46, "HISS": -0.29, "HSE06, relaxed": -0.15}, {"member": "cell 5, site 125 (InGa2)", "r²SCAN": -0.15, "HSE06": -0.36, "DD-PBE0": -0.76, "HISS": -0.74, "HSE06, relaxed": -0.4}, {"member": "cell 5, site 135 (In3Ga)", "r²SCAN": 0.97, "HSE06": 0.71, "DD-PBE0": 0.31, "HISS": 0.32, "HSE06, relaxed": 0.68}, {"member": "cell 5, site 99 (Ga3)", "r²SCAN": -0.26, "HSE06": -0.43, "DD-PBE0": -0.82, "HISS": -0.73, "HSE06, relaxed": -0.48}, {"member": "cell 6, site 109 (InGa2)", "r²SCAN": 0.4, "HSE06": 0.2, "DD-PBE0": -0.2, "HISS": -0.14, "HSE06, relaxed": 0.14}, {"member": "cell 6, site 76 (InGa2)", "r²SCAN": 0.57, "HSE06": 0.36, "DD-PBE0": -0.03, "HISS": 0.05, "HSE06, relaxed": 0.32}, {"member": "cell 6, site 79 (In3Ga)", "r²SCAN": -0.54, "HSE06": -0.73, "DD-PBE0": -1.13, "HISS": -1.08, "HSE06, relaxed": -0.78}, {"member": "cell 7, site 116 (Ga3)", "r²SCAN": 0.34, "HSE06": 0.12, "DD-PBE0": -0.28, "HISS": -0.24, "HSE06, relaxed": 0.08}, {"member": "cell 7, site 133 (In3Ga)", "r²SCAN": 0.32, "HSE06": 0.11, "DD-PBE0": -0.27, "HISS": -0.18, "HSE06, relaxed": 0.1}, {"member": "cell 7, site 74 (In3Ga)", "r²SCAN": 0.1, "HSE06": -0.02, "DD-PBE0": -0.4, "HISS": -0.31, "HSE06, relaxed": -0.03}, {"member": "cell 7, site 87 (InGa2)", "HSE06": -0.84, "DD-PBE0": -1.25, "HISS": -1.24}, {"member": "cell 8, site 135 (InGa2)", "r²SCAN": 0.43, "HSE06": 0.29, "DD-PBE0": -0.09, "HISS": 0.08, "HSE06, relaxed": 0.24}, {"member": "cell 8, site 169 (In2Ga2)", "r²SCAN": 0.53, "HSE06": 0.29, "DD-PBE0": -0.1, "HISS": -0.03, "HSE06, relaxed": 0.25}, {"member": "cell 8, site 73 (In2Ga)", "r²SCAN": -0.22, "HSE06": -0.4, "DD-PBE0": -0.8, "HISS": -0.78, "HSE06, relaxed": -0.43}, {"member": "cell 8, site 88 (In3Ga)", "r²SCAN": 0.47, "HSE06": 0.29, "DD-PBE0": -0.09, "HISS": -0.03, "HSE06, relaxed": 0.25}]}, {"quantity": "the formation energy at charge +2, in eV", "methods_and_checks": ["Plane-wave PAW DFT, in periodic amorphous cells of about 72 metal atoms that a learned potential quenched and r²SCAN relaxed. r²SCAN found the structures, and the hybrids are single points there. DD-PBE0 has 1/ε∞ of exact exchange, and HISS is a double range-separated hybrid. \"HSE06, relaxed\" is no single point, but has each structure converged again in HSE06. At each charge DFT relaxed starting structures about the site, and for a full shell that stayed there a learned potential proposed more. The lowest form at the site was taken, which needn't be the lowest in the cell. Where hops were searched, it then settled, step by step, into any lower minimum that it reaches with its electrons kept, either over less than 0.2 eV or, if that minimum is no hop away, by a way no higher than its lowest hop. Values are for the settled form unless they say otherwise. A vacancy lies at that O site of the perfect film which is left over when all O are matched to those by the least movement, so it can move while trapped electrons stay on some of the same metals. An ionised one often settles at another site, and its main level then includes that move. Annealing, which wasn't done, would let an ionised one find lower sites and the glass close up further about it, and so raise its levels. A formation energy has the Fermi level at the conduction edge, counts O from ½O₂ and H from ½H₂ at rest, and has Kumagai and Oba's correction for a charge's images. A level (q/q′) is the Fermi level at which those charges tie. Levels are counted from the same method's conduction edge in the perfect cell, with its atoms at rest, so a negative one is in the gap and a positive one in the band. A site that has no such form, as one that traps nothing, has no value. From each method's conduction edge, 29 levels lay on average 0.57 eV higher in r²SCAN than in the RPA with G₀W₀'s edge, and 0.40 higher in HSE06 (19 and 14% of G₀W₀'s gap). DD-PBE0's and HISS's differed from the RPA's by 2 and 5% of it (root mean squares), though their gaps are 17% wider. In a larger sample r²SCAN's offset from the RPA was about 60% greater in Ga₂O₃ than in In-rich films, and HSE06's 35% (from seven and eight levels), so both probably understate a fall in levels with Ga. Shallow forms may ionise in a larger cell, and are commonest in films with little Ga. We found no measured thermodynamic level or formation energy of this defect in an amorphous film, so those and their trends with composition are unchecked. In crystalline ZnO, each method makes the vacancy deep, with no stable +1 charge, as is observed. Its filled level's depth there was 32% (1.0 eV) less than its absorption peak's energy in HSE06, which misses our bar of 0.8 eV, and 9 to 11% less in DD-PBE0 and HISS. With no bar set, 53 neutral vacancies' filled levels in amorphous InGaZnO₄ were compared with the mean optical depths of states in two sorts of transistor, which were put down to vacancies only by comparison with DFT. On average HSE06's were 17 and 31% too shallow, DD-PBE0's 36 and 13% too deep, and HISS's within 15%. HSE06's gap of amorphous InGaZnO₄ is 21% under measured ones, and DD-PBE0's and HISS's are 8 to 9% over."], "members": [{"member": "cell 1, site 124 (In2Ga)", "note": "Its defect led to a lower form of the cell.", "r²SCAN": 2.59, "HSE06": 2.82, "DD-PBE0": 3.67, "HISS": 3.94, "HSE06, relaxed": 2.9}, {"member": "cell 1, site 140 (InGa2)", "r²SCAN": 2.71, "HSE06": 2.83, "DD-PBE0": 3.65, "HISS": 3.81, "HSE06, relaxed": 2.9}, {"member": "cell 1, site 163 (Ga3)", "note": "Its own metals are InGa2.", "r²SCAN": 1.75, "HSE06": 1.88, "DD-PBE0": 2.69, "HISS": 2.89, "HSE06, relaxed": 1.84}, {"member": "cell 1, site 78 (In3)", "note": "Its own metals are InGa2.", "r²SCAN": 2.66, "HSE06": 2.72, "DD-PBE0": 3.54, "HISS": 3.64, "HSE06, relaxed": 2.81}, {"member": "cell 2, site 102 (In3Ga)", "note": "Its defect led to a lower form of the cell.", "r²SCAN": 2.99, "HSE06": 3.06, "DD-PBE0": 3.89, "HISS": 4.03, "HSE06, relaxed": 3.12}, {"member": "cell 2, site 105 (InGa2)", "note": "Its defect led to a lower form of the cell.", "r²SCAN": 1.92, "HSE06": 2.03, "DD-PBE0": 2.85, "HISS": 3.02, "HSE06, relaxed": 2.06}, {"member": "cell 2, site 133 (InGa2)", "note": "Its own metals are InGa3. Its defect led to a lower form of the cell.", "r²SCAN": 2.8, "HSE06": 2.94, "DD-PBE0": 3.77, "HISS": 3.92, "HSE06, relaxed": 3.03}, {"member": "cell 2, site 170 (In2Ga)", "r²SCAN": 2.72, "HSE06": 2.88, "DD-PBE0": 3.73, "HISS": 4.01, "HSE06, relaxed": 3.0}, {"member": "cell 3, site 111 (InGa2)", "r²SCAN": 3.59, "HSE06": 3.71, "DD-PBE0": 4.5, "HISS": 4.59, "HSE06, relaxed": 3.78}, {"member": "cell 3, site 133 (In2Ga)", "r²SCAN": 3.59, "HSE06": 3.87, "DD-PBE0": 4.73, "HISS": 5.06, "HSE06, relaxed": 3.96}, {"member": "cell 3, site 149 (InGa3)", "note": "Its own metals are InGa2.", "r²SCAN": 2.65, "HSE06": 2.57, "DD-PBE0": 3.37, "HISS": 3.39, "HSE06, relaxed": 2.66}, {"member": "cell 3, site 88 (In4)", "note": "Its own metals are In2Ga.", "r²SCAN": 1.81, "HSE06": 1.87, "DD-PBE0": 2.71, "HISS": 2.86, "HSE06, relaxed": 1.96}, {"member": "cell 4, site 108 (InGa2)", "note": "Its own metals are In4.", "r²SCAN": 2.41, "HSE06": 2.6, "DD-PBE0": 3.45, "HISS": 3.69, "HSE06, relaxed": 2.66}, {"member": "cell 4, site 131 (In2Ga)", "r²SCAN": 3.04, "HSE06": 3.3, "DD-PBE0": 4.15, "HISS": 4.47, "HSE06, relaxed": 3.36}, {"member": "cell 4, site 163 (In3)", "r²SCAN": 3.07, "HSE06": 3.18, "DD-PBE0": 4.02, "HISS": 4.28, "HSE06, relaxed": 3.24}, {"member": "cell 4, site 91 (In3Ga)", "note": "Its own metals are In2Ga.", "r²SCAN": 3.7, "HSE06": 3.75, "DD-PBE0": 4.57, "HISS": 4.75, "HSE06, relaxed": 3.79}, {"member": "cell 5, site 122 (In2Ga2)", "note": "Its own metals are Ga3.", "r²SCAN": 2.38, "HSE06": 2.53, "DD-PBE0": 3.36, "HISS": 3.54, "HSE06, relaxed": 2.57}, {"member": "cell 5, site 125 (InGa2)", "r²SCAN": 4.1, "HSE06": 4.47, "DD-PBE0": 5.36, "HISS": 5.92, "HSE06, relaxed": 4.55}, {"member": "cell 5, site 135 (In3Ga)", "note": "Its own metals are In4.", "r²SCAN": 2.03, "HSE06": 2.21, "DD-PBE0": 3.06, "HISS": 3.37, "HSE06, relaxed": 2.29}, {"member": "cell 5, site 99 (Ga3)", "note": "Its own metals are InGa2.", "r²SCAN": 2.14, "HSE06": 2.43, "DD-PBE0": 3.3, "HISS": 3.67, "HSE06, relaxed": 2.45}, {"member": "cell 6, site 109 (InGa2)", "r²SCAN": 3.06, "HSE06": 3.43, "DD-PBE0": 4.3, "HISS": 4.68, "HSE06, relaxed": 3.54}, {"member": "cell 6, site 122 (In3Ga)", "r²SCAN": 2.46, "HSE06": 2.46, "DD-PBE0": 3.27, "HISS": 3.22, "HSE06, relaxed": 2.51}, {"member": "cell 6, site 76 (InGa2)", "r²SCAN": 2.88, "HSE06": 3.11, "DD-PBE0": 3.95, "HISS": 4.17, "HSE06, relaxed": 3.18}, {"member": "cell 6, site 79 (In3Ga)", "r²SCAN": 4.48, "HSE06": 4.67, "DD-PBE0": 5.53, "HISS": 5.81, "HSE06, relaxed": 4.76}, {"member": "cell 7, site 116 (Ga3)", "r²SCAN": 3.49, "HSE06": 3.79, "DD-PBE0": 4.66, "HISS": 5.03, "HSE06, relaxed": 3.84}, {"member": "cell 7, site 133 (In3Ga)", "r²SCAN": 3.3, "HSE06": 3.56, "DD-PBE0": 4.42, "HISS": 4.76, "HSE06, relaxed": 3.57}, {"member": "cell 7, site 74 (In3Ga)", "r²SCAN": 3.2, "HSE06": 3.37, "DD-PBE0": 4.22, "HISS": 4.47}, {"member": "cell 7, site 87 (InGa2)", "r²SCAN": 1.88, "HSE06": 2.1, "DD-PBE0": 2.91, "HISS": 3.03, "HSE06, relaxed": 2.15}, {"member": "cell 8, site 135 (InGa2)", "r²SCAN": 2.14, "HSE06": 2.19, "DD-PBE0": 2.97, "HISS": 2.91, "HSE06, relaxed": 2.29}, {"member": "cell 8, site 169 (In2Ga2)", "note": "Its own metals are In2Ga.", "r²SCAN": 1.88, "HSE06": 2.15, "DD-PBE0": 2.99, "HISS": 3.19, "HSE06, relaxed": 2.24}, {"member": "cell 8, site 73 (In2Ga)", "note": "Its own metals are In3.", "r²SCAN": 2.42, "HSE06": 2.57, "DD-PBE0": 3.39, "HISS": 3.44, "HSE06, relaxed": 2.63}, {"member": "cell 8, site 88 (In3Ga)", "r²SCAN": 1.91, "HSE06": 2.06, "DD-PBE0": 2.91, "HISS": 3.12, "HSE06, relaxed": 2.12}], "agreement": {"margin": 0.05, "all methods": {"on_each_member's_sign": {"agree": 32, "disagree": 0}, "on_each_pair's_order": {"agree": 434, "disagree": 26, "too_close_to_tell": 36}}, "HSE06 against r²SCAN": {"on_each_member's_sign": {"agree": 32, "disagree": 0}, "on_each_pair's_order": {"agree": 459, "disagree": 6, "too_close_to_tell": 31}, "mean_difference": 0.167, "mean_absolute_difference_as_percent_of_the_mean_size": 6.3, "mean_absolute_difference_in_changes_between_members_as_percent_of_their_mean_size": 14.8}, "DD-PBE0 against r²SCAN": {"on_each_member's_sign": {"agree": 32, "disagree": 0}, "on_each_pair's_order": {"agree": 459, "disagree": 10, "too_close_to_tell": 27}, "mean_difference": 1.0, "mean_absolute_difference_as_percent_of_the_mean_size": 36.6, "mean_absolute_difference_in_changes_between_members_as_percent_of_their_mean_size": 17.8}, "HISS against r²SCAN": {"on_each_member's_sign": {"agree": 32, "disagree": 0}, "on_each_pair's_order": {"agree": 437, "disagree": 25, "too_close_to_tell": 34}, "mean_difference": 1.22, "mean_absolute_difference_as_percent_of_the_mean_size": 44.4, "mean_absolute_difference_in_changes_between_members_as_percent_of_their_mean_size": 35.1}, "HSE06, relaxed against r²SCAN": {"on_each_member's_sign": {"agree": 31, "disagree": 0}, "on_each_pair's_order": {"agree": 429, "disagree": 6, "too_close_to_tell": 30}, "mean_difference": 0.233, "mean_absolute_difference_as_percent_of_the_mean_size": 8.5, "mean_absolute_difference_in_changes_between_members_as_percent_of_their_mean_size": 15.7}}}, {"quantity": "the formation energy at charge 0, in eV", "methods_and_checks": ["Plane-wave PAW DFT, in periodic amorphous cells of about 72 metal atoms that a learned potential quenched and r²SCAN relaxed. r²SCAN found the structures, and the hybrids are single points there. DD-PBE0 has 1/ε∞ of exact exchange, and HISS is a double range-separated hybrid. \"HSE06, relaxed\" is no single point, but has each structure converged again in HSE06. At each charge DFT relaxed starting structures about the site, and for a full shell that stayed there a learned potential proposed more. The lowest form at the site was taken, which needn't be the lowest in the cell. Where hops were searched, it then settled, step by step, into any lower minimum that it reaches with its electrons kept, either over less than 0.2 eV or, if that minimum is no hop away, by a way no higher than its lowest hop. Values are for the settled form unless they say otherwise. A vacancy lies at that O site of the perfect film which is left over when all O are matched to those by the least movement, so it can move while trapped electrons stay on some of the same metals. An ionised one often settles at another site, and its main level then includes that move. Annealing, which wasn't done, would let an ionised one find lower sites and the glass close up further about it, and so raise its levels. A formation energy has the Fermi level at the conduction edge, counts O from ½O₂ and H from ½H₂ at rest, and has Kumagai and Oba's correction for a charge's images. A level (q/q′) is the Fermi level at which those charges tie. Levels are counted from the same method's conduction edge in the perfect cell, with its atoms at rest, so a negative one is in the gap and a positive one in the band. A site that has no such form, as one that traps nothing, has no value. From each method's conduction edge, 29 levels lay on average 0.57 eV higher in r²SCAN than in the RPA with G₀W₀'s edge, and 0.40 higher in HSE06 (19 and 14% of G₀W₀'s gap). DD-PBE0's and HISS's differed from the RPA's by 2 and 5% of it (root mean squares), though their gaps are 17% wider. In a larger sample r²SCAN's offset from the RPA was about 60% greater in Ga₂O₃ than in In-rich films, and HSE06's 35% (from seven and eight levels), so both probably understate a fall in levels with Ga. Shallow forms may ionise in a larger cell, and are commonest in films with little Ga. We found no measured thermodynamic level or formation energy of this defect in an amorphous film, so those and their trends with composition are unchecked. In crystalline ZnO, each method makes the vacancy deep, with no stable +1 charge, as is observed. Its filled level's depth there was 32% (1.0 eV) less than its absorption peak's energy in HSE06, which misses our bar of 0.8 eV, and 9 to 11% less in DD-PBE0 and HISS. With no bar set, 53 neutral vacancies' filled levels in amorphous InGaZnO₄ were compared with the mean optical depths of states in two sorts of transistor, which were put down to vacancies only by comparison with DFT. On average HSE06's were 17 and 31% too shallow, DD-PBE0's 36 and 13% too deep, and HISS's within 15%. HSE06's gap of amorphous InGaZnO₄ is 21% under measured ones, and DD-PBE0's and HISS's are 8 to 9% over."], "members": [{"member": "cell 1, site 124 (In2Ga)", "note": "Its defect led to a lower form of the cell.", "r²SCAN": 3.04, "HSE06": 2.82, "DD-PBE0": 2.87, "HISS": 3.23, "HSE06, relaxed": 2.82}, {"member": "cell 1, site 140 (InGa2)", "r²SCAN": 3.79, "HSE06": 3.61, "DD-PBE0": 3.7, "HISS": 4.13, "HSE06, relaxed": 3.61}, {"member": "cell 1, site 163 (Ga3)", "r²SCAN": 3.9, "HSE06": 3.72, "DD-PBE0": 3.77, "HISS": 4.12, "HSE06, relaxed": 3.72}, {"member": "cell 1, site 78 (In3)", "r²SCAN": 3.31, "HSE06": 3.15, "DD-PBE0": 3.22, "HISS": 3.65, "HSE06, relaxed": 3.14}, {"member": "cell 2, site 102 (In3Ga)", "note": "Its defect led to a lower form of the cell. Its trapped form is shallow in r²SCAN.", "r²SCAN": 3.52, "HSE06": 3.33, "DD-PBE0": 3.42, "HISS": 3.85, "HSE06, relaxed": 3.3}, {"member": "cell 2, site 105 (InGa2)", "note": "Its defect led to a lower form of the cell.", "r²SCAN": 4.04, "HSE06": 3.82, "DD-PBE0": 3.85, "HISS": 4.12, "HSE06, relaxed": 3.8}, {"member": "cell 2, site 133 (InGa2)", "note": "Its defect led to a lower form of the cell.", "r²SCAN": 4.37, "HSE06": 4.2, "DD-PBE0": 4.26, "HISS": 4.64, "HSE06, relaxed": 4.2}, {"member": "cell 2, site 170 (In2Ga)", "r²SCAN": 2.98, "HSE06": 2.82, "DD-PBE0": 2.9, "HISS": 3.34, "HSE06, relaxed": 2.81}, {"member": "cell 3, site 111 (InGa2)", "r²SCAN": 4.1, "HSE06": 3.99, "DD-PBE0": 4.06, "HISS": 4.52, "HSE06, relaxed": 4.0}, {"member": "cell 3, site 133 (In2Ga)", "r²SCAN": 3.08, "HSE06": 2.83, "DD-PBE0": 2.88, "HISS": 3.23, "HSE06, relaxed": 2.83}, {"member": "cell 3, site 149 (InGa3)", "r²SCAN": 3.59, "HSE06": 3.31, "DD-PBE0": 3.36, "HISS": 3.66, "HSE06, relaxed": 3.33}, {"member": "cell 3, site 88 (In4)", "r²SCAN": 3.92, "HSE06": 3.63, "DD-PBE0": 3.71, "HISS": 4.16, "HSE06, relaxed": 3.64}, {"member": "cell 4, site 108 (InGa2)", "r²SCAN": 3.58, "HSE06": 3.38, "DD-PBE0": 3.42, "HISS": 3.76, "HSE06, relaxed": 3.36}, {"member": "cell 4, site 131 (In2Ga)", "r²SCAN": 4.06, "HSE06": 3.92, "DD-PBE0": 3.99, "HISS": 4.41}, {"member": "cell 4, site 163 (In3)", "r²SCAN": 3.22, "HSE06": 3.03, "DD-PBE0": 3.09, "HISS": 3.51, "HSE06, relaxed": 3.02}, {"member": "cell 4, site 91 (In3Ga)", "r²SCAN": 4.48, "HSE06": 4.27, "DD-PBE0": 4.35, "HISS": 4.81, "HSE06, relaxed": 4.27}, {"member": "cell 5, site 122 (In2Ga2)", "r²SCAN": 4.23, "HSE06": 4.12, "DD-PBE0": 4.23, "HISS": 4.83, "HSE06, relaxed": 4.08}, {"member": "cell 5, site 125 (InGa2)", "r²SCAN": 3.8, "HSE06": 3.75, "DD-PBE0": 3.85, "HISS": 4.45, "HSE06, relaxed": 3.75}, {"member": "cell 5, site 135 (In3Ga)", "r²SCAN": 4.2, "HSE06": 3.96, "DD-PBE0": 4.04, "HISS": 4.47, "HSE06, relaxed": 3.95}, {"member": "cell 5, site 99 (Ga3)", "r²SCAN": 3.75, "HSE06": 3.54, "DD-PBE0": 3.59, "HISS": 3.94, "HSE06, relaxed": 3.53}, {"member": "cell 6, site 109 (InGa2)", "r²SCAN": 3.85, "HSE06": 3.82, "DD-PBE0": 3.9, "HISS": 4.41, "HSE06, relaxed": 3.82}, {"member": "cell 6, site 122 (In3Ga)", "r²SCAN": 3.74, "HSE06": 3.55, "DD-PBE0": 3.63, "HISS": 4.07, "HSE06, relaxed": 3.52}, {"member": "cell 6, site 76 (InGa2)", "r²SCAN": 4.02, "HSE06": 3.83, "DD-PBE0": 3.89, "HISS": 4.27, "HSE06, relaxed": 3.82}, {"member": "cell 6, site 79 (In3Ga)", "r²SCAN": 3.41, "HSE06": 3.2, "DD-PBE0": 3.27, "HISS": 3.66, "HSE06, relaxed": 3.2}, {"member": "cell 7, site 116 (Ga3)", "r²SCAN": 4.16, "HSE06": 4.03, "DD-PBE0": 4.09, "HISS": 4.54, "HSE06, relaxed": 4.01}, {"member": "cell 7, site 133 (In3Ga)", "r²SCAN": 3.94, "HSE06": 3.78, "DD-PBE0": 3.88, "HISS": 4.4, "HSE06, relaxed": 3.77}, {"member": "cell 7, site 74 (In3Ga)", "r²SCAN": 4.16, "HSE06": 3.96, "DD-PBE0": 4.03, "HISS": 4.46, "HSE06, relaxed": 3.96}, {"member": "cell 7, site 87 (InGa2)", "r²SCAN": 2.97, "HSE06": 2.78, "DD-PBE0": 2.83, "HISS": 3.15, "HSE06, relaxed": 2.78}, {"member": "cell 8, site 135 (InGa2)", "r²SCAN": 3.01, "HSE06": 2.76, "DD-PBE0": 2.8, "HISS": 3.07, "HSE06, relaxed": 2.77}, {"member": "cell 8, site 169 (In2Ga2)", "r²SCAN": 3.36, "HSE06": 3.25, "DD-PBE0": 3.35, "HISS": 3.85, "HSE06, relaxed": 3.23}, {"member": "cell 8, site 73 (In2Ga)", "r²SCAN": 4.1, "HSE06": 3.93, "DD-PBE0": 3.99, "HISS": 4.42, "HSE06, relaxed": 3.93}, {"member": "cell 8, site 88 (In3Ga)", "r²SCAN": 4.4, "HSE06": 4.24, "DD-PBE0": 4.32, "HISS": 4.79, "HSE06, relaxed": 4.22}], "agreement": {"margin": 0.05, "all methods": {"on_each_member's_sign": {"agree": 32, "disagree": 0}, "on_each_pair's_order": {"agree": 417, "disagree": 17, "too_close_to_tell": 62}}, "HSE06 against r²SCAN": {"on_each_member's_sign": {"agree": 32, "disagree": 0}, "on_each_pair's_order": {"agree": 442, "disagree": 2, "too_close_to_tell": 52}, "mean_difference": -0.18, "mean_absolute_difference_as_percent_of_the_mean_size": 4.8, "mean_absolute_difference_in_changes_between_members_as_percent_of_their_mean_size": 12.3}, "DD-PBE0 against r²SCAN": {"on_each_member's_sign": {"agree": 32, "disagree": 0}, "on_each_pair's_order": {"agree": 438, "disagree": 4, "too_close_to_tell": 54}, "mean_difference": -0.111, "mean_absolute_difference_as_percent_of_the_mean_size": 3.1, "mean_absolute_difference_in_changes_between_members_as_percent_of_their_mean_size": 15.1}, "HISS against r²SCAN": {"on_each_member's_sign": {"agree": 32, "disagree": 0}, "on_each_pair's_order": {"agree": 420, "disagree": 17, "too_close_to_tell": 59}, "mean_difference": 0.307, "mean_absolute_difference_as_percent_of_the_mean_size": 8.2, "mean_absolute_difference_in_changes_between_members_as_percent_of_their_mean_size": 31.0}, "HSE06, relaxed against r²SCAN": {"on_each_member's_sign": {"agree": 31, "disagree": 0}, "on_each_pair's_order": {"agree": 418, "disagree": 2, "too_close_to_tell": 45}, "mean_difference": -0.188, "mean_absolute_difference_as_percent_of_the_mean_size": 5.0, "mean_absolute_difference_in_changes_between_members_as_percent_of_their_mean_size": 11.4}}}, {"quantity": "the barrier of the lowest hop found at charge +2 (the vacancy moves), in eV"}, {"quantity": "the barrier of the lowest hop found at charge 0 (the vacancy moves), in eV"}]}